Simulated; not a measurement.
{"formula": "Hg2V2O7", "space_group": "Pnma", "property": "electric field gradients and quadrupole couplings", "method": {"name": "r²SCAN", "program": "dft", "known_error": "These runs use's own PAW data, which differ from the ground state's."}, "notes": ["The gradients are for atoms at rest. Vzz is the tensor's principal value of largest size. A coupling is the size of eQVzz/h, for the isotope's tabulated quadrupole moment Q (Stone, IAEA, INDC(NDS)-0833, 2021). A site's number counts its element's sites in the structure's order.", "Spin–orbit coupling is left out, which can move the gradients at and beside Hg. In our tests it moved some heavy elements' by next to nothing, and Bi's in Bi₂Se₃ by over half.", "The remaining notes are on the crystal's structure and ground state.", "The gap in r²SCAN is typically 20 to 30% too narrow, by our tests."], "caution": "Some of these results are doubtful; see the notes after them.", "structure": {"cell": {"a": 7.138, "b": 3.605, "c": 21.87}, "sites": [["Hg", "4c", 0.0339, 0.25, 0.1276], ["Hg", "4c", 0.227, 0.25, 0.7524], ["V", "4c", 0.0244, 0.25, 0.3819], ["V", "4c", 0.2954, 0.25, 0.9802], ["O", "4c", 0.0934, 0.25, 0.9456], ["O", "4c", 0.1262, 0.25, 0.4713], ["O", "4c", 0.2248, 0.25, 0.3416], ["O", "4c", 0.2564, 0.25, 0.0565], ["O", "4c", 0.3594, 0.25, 0.1719], ["O", "4c", 0.4714, 0.25, 0.9059], ["O", "4c", 0.4722, 0.25, 0.7014]], "relaxed_in": "r²SCAN", "starting_structure": "a measured one from the Crystallography Open Database"}, "values": {"sites": {"Hg1": {"Vzz_1e21_V_per_m2": -18.2, "asymmetry": 0.27, "Vzz_axis": "towards a neighbouring O", "isotope": "201Hg", "quadrupole_coupling_size_MHz": 170, "highest_NQR_line_MHz": 86.0}, "Hg2": {"Vzz_1e21_V_per_m2": -49.2, "asymmetry": 0.0, "Vzz_axis": "towards a neighbouring O", "isotope": "201Hg", "quadrupole_coupling_size_MHz": 461, "highest_NQR_line_MHz": 230}, "V1": {"Vzz_1e21_V_per_m2": -3.74, "asymmetry": 0.72, "isotope": "51V", "quadrupole_coupling_size_MHz": 4.7, "highest_NQR_line_MHz": 0.952}, "V2": {"Vzz_1e21_V_per_m2": -5.2, "asymmetry": 0.51, "isotope": "51V", "quadrupole_coupling_size_MHz": 6.54, "highest_NQR_line_MHz": 1.36}, "O1": {"Vzz_1e21_V_per_m2": -3.15, "asymmetry": 0.45, "isotope": "17O", "quadrupole_coupling_size_MHz": 1.95, "highest_NQR_line_MHz": 0.564}, "O2": {"Vzz_1e21_V_per_m2": 4.83, "asymmetry": 0.25, "isotope": "17O", "quadrupole_coupling_size_MHz": 2.99, "highest_NQR_line_MHz": 0.886}, "O3": {"Vzz_1e21_V_per_m2": 2.47, "asymmetry": 0.75, "isotope": "17O", "quadrupole_coupling_size_MHz": 1.53, "highest_NQR_line_MHz": 0.422}, "O4": {"Vzz_1e21_V_per_m2": -3.59, "asymmetry": 0.96, "isotope": "17O", "quadrupole_coupling_size_MHz": 2.22, "highest_NQR_line_MHz": 0.592}, "O5": {"Vzz_1e21_V_per_m2": 2.68, "asymmetry": 0.8, "isotope": "17O", "quadrupole_coupling_size_MHz": 1.66, "highest_NQR_line_MHz": 0.454}, "O6": {"Vzz_1e21_V_per_m2": 4.99, "asymmetry": 0.88, "isotope": "17O", "quadrupole_coupling_size_MHz": 3.09, "highest_NQR_line_MHz": 0.834}, "O7": {"Vzz_1e21_V_per_m2": -8.32, "asymmetry": 0.59, "isotope": "17O", "quadrupole_coupling_size_MHz": 5.15, "highest_NQR_line_MHz": 1.46}}}, "ground_state": {"method": "r²SCAN", "program": "dft", "energy_above_hull_meV_per_atom": 0, "magnetic_order": "none"}, "notes_on_the_results": {"notes": ["We haven't compared a gradient at Hg1 and Hg2 with measurement, so the known error doesn't cover it.", "Where the asymmetry is near 1, Vzz's sign and axis say little."]}, "run_times": {"this_property": ["r²SCAN single point with electric field gradients (44 atoms, 80 k-points): 66 s on 4 vCPUs (Intel Xeon)."]}}